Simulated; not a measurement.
{"material": "Ag(001) on Ta₂O₅(111) (B-type pentoxide structure)", "family": "metal films on oxides and halides", "design": {"metal": "Ag(001)", "substrate": "Ta2O5(111)"}, "interface": "Ag(001) on Ta₂O₅(111) (B-type pentoxide structure)", "metal_structure": "fcc", "model": "A clean film on a clean face, at 0 K. It is strained to a common cell with at least six of its atoms to a layer, and never to a smaller one or a multiple of that, even where the two lattices match, so it usually meets the face at many different sites. The work of adhesion is the work to part them, or twice the metal's surface energy if that is less. The contact angle follows from it by the Young–Dupré equation.", "method": "r²SCAN+rVV10 with PAW at 450 eV, in the DFT code. The learned potential PET-MAD searched for the face's reconstruction and the film's placing, and DFT relaxed the lowest that it found, with the ceramic's lower half held and the film's outer layers rigid. There is no dipole correction. Each material's crystal and surface energy, and an insulator's band edges, were calculated once beforehand, and aren't among this design's timed runs.", "check_against_measurements": {"summary": "The work of adhesion was compared with published wetting, mostly read at second hand (Harding 1970, Ogino 1973, Li 1992, Gladkikh 2015, and others). Nearly all is of liquid drops, whose works were divided by 0.78, the median ratio of the liquids' measured tensions to the calculated surface energies. On 46 pairs, changes were 0.73 J/m² off, against 0.84 for predicting none, but changes of substrate alone were no better than predicting none, and Fe, Co and Ni on silica came out about 1 J/m² too low. So the least change is supported only for a change of metal. A single contact angle, fitted to all pairs, does better, at 0.60. Pairs that reacted in the laboratory were left out, though some are allowed here, such as Ti on MgO. The angle was not scored, and the height and the barrier are unchecked. Three pairs that were found later, on Y₂O₃ and BaTiO₃, were missed by 0.4 to 0.6 J/m², and leave those figures nearly as they are. Only 16 of the listed crystals were compared, so the rest are unchecked, as are films of Sb, Bi and compounds.", "properties": {"work of adhesion": {"bar": "missed, with an error in a change of 0.73 J/m² where at most 0.45 was allowed, and 73% of signs right where 80% were needed", "least_change_taken_as_resolved": "0.8 J/m²"}}, "failed": {"a work of adhesion's change between two substrates": "an error in a change of 0.68 J/m², against a bar of 0.45 and 0.60 for predicting no change"}}, "warnings": ["A barrier below about 1 eV may be no barrier at all, since r²SCAN's Fermi level stops near its own conduction edge, which lies up to 0.8 eV below HSE06's.", "There is no Hubbard U, and no spin unless the metal is a magnet, so electrons that pass to the oxide's cations are poorly described."], "work_of_adhesion_J_per_m2": 0.63, "work_to_part_J_per_m2": 0.63, "work_to_part_before_sides_relax_J_per_m2": 0.83, "work_to_part_by_PET_MAD_J_per_m2": 0.32, "given_back_as_sides_relax_J_per_m2": {"film": 0.02, "ceramic": 0.18}, "contact_angle_degrees": 121, "metal_surface_energy_J_per_m2": 1.29, "ceramic_surface_energy_mean_of_both_faces_J_per_m2": 1.17, "first_layer_above_highest_ceramic_atom_angstrom": 2.04, "first_layer_to_nearest_ceramic_atom": {"Ag–O": {"least_angstrom": 2.29, "mean_angstrom": 2.76, "film_atoms": 12, "film_atoms_near_the_least": 4, "near_means_within_angstrom": 0.35}, "Ag–Ta": {"least_angstrom": 2.98, "mean_angstrom": 3.53, "film_atoms": 12, "film_atoms_near_the_least": 4, "near_means_within_angstrom": 0.35}}, "in_the_top_angstrom_of_a_cell_of_the_bare_face": "5 O and 2 Ta", "area_angstrom2": 100.1, "film_principal_strains": [0.0627, -0.0545], "angle_as_laid_between_film_shortest_in_plane_bond_and_face_shortest_repeat_degrees": 23.8, "k_mesh": [4, 2, 1], "electron_barrier_with_HSE06_edges_eV": 0.94, "ceramic_HSE06_gap_on_its_mesh_eV": 4.79, "barrier_range_over_the_middle_atoms_eV": 0.39, "barrier_definition": "The bulk's HSE06 conduction edge, lined up on the electrostatic potential at the slab's middle atoms, less the slab's r²SCAN+rVV10 Fermi level. The range is the span of those atoms' line-ups. That span is between single sites of a thin, relaxed slab, and isn't the mean's error. In 173 test designs the innermost atoms alone moved the mean by at most about 0.25 eV.", "bulk_HSE06_and_r2SCAN_edges_seconds_on_16_CPUs": 100, "crystals": ["Ta₂O₅ is indexed in C2/c, with a = 12.782 Å, b = 4.846 Å, c = 5.512 Å, β = 104.2°, as DFT relaxed it. It started from the Crystallography Open Database's entry 1528678, of Nb2O5, which PET-MAD relaxed first."], "structure_relaxed_by_PET_MAD": {"cell_angstrom": [[6.835, 0.0, 0.0], [-0.906, 14.651, 0.0], [0.0, 0.0, 28.884]], "elements": ["O", "O", "O", "O", "O", "O", "Ta", "Ta", "O", "O", "Ta", "Ta", "O", "O", "O", "O", "Ta", "Ta", "O", "O", "Ta", "Ta", "O", "O", "O", "O", "O", "O", "O", "O", "O", "O", "O", "O", "Ta", "Ta", "O", "O", "Ta", "Ta", "O", "O", "O", "O", "Ta", "Ta", "O", "O", "Ta", "Ta", "O", "O", "O", "O", "O", "O", "O", "O", "O", "O", "O", "O", "Ta", "Ta", "O", "O", "Ta", "Ta", "O", "O", "O", "O", "Ta", "Ta", "O", "O", "Ta", "Ta", "O", "O", "O", "O", "O", "O", "Ag", "Ag", "Ag", "Ag", "Ag", "Ag", "Ag", "Ag", "Ag", "Ag", "Ag", "Ag", "Ag", "Ag", "Ag", "Ag", "Ag", "Ag", "Ag", "Ag", "Ag", "Ag", "Ag", "Ag", "Ag", "Ag", "Ag", "Ag", "Ag", "Ag", "Ag", "Ag", "Ag", "Ag", "Ag", "Ag", "Ag", "Ag", "Ag", "Ag", "Ag", "Ag", "Ag", "Ag", "Ag", "Ag", "Ag", "Ag"], "positions_angstrom": [[2.643, 1.044, 5.5], [2.19, 8.37, 5.5], [-0.392, 14.304, 5.936], [0.061, 6.979, 5.936], [0.587, 2.85, 6.247], [0.134, 10.175, 6.247], [2.49, 2.67, 6.421], [2.038, 9.995, 6.421], [4.475, 2.781, 6.409], [4.022, 10.106, 6.409], [2.071, 6.576, 6.381], [1.618, 13.901, 6.381], [2.413, 4.797, 5.952], [1.961, 12.122, 5.952], [5.806, 4.953, 7.202], [5.353, 12.278, 7.202], [5.96, 3.128, 7.468], [5.508, 10.454, 7.468], [3.934, 6.97, 7.013], [3.481, 14.296, 7.013], [5.79, 6.835, 7.433], [5.337, 14.161, 7.433], [1.188, 6.394, 7.989], [0.735, 13.72, 7.989], [2.382, 2.05, 8.139], [1.929, 9.376, 8.139], [6.637, 1.28, 8.318], [6.184, 8.605, 8.318], [0.588, 3.772, 9.036], [0.135, 11.097, 9.036], [4.845, 3.111, 9.109], [4.392, 10.436, 9.109], [5.779, 6.126, 9.492], [5.326, 13.452, 9.492], [1.007, 5.528, 9.813], [0.554, 12.854, 9.813], [2.915, 5.445, 9.83], [2.462, 12.77, 9.83], [1.219, 1.891, 9.84], [0.767, 9.217, 9.84], [1.555, 0.135, 10.263], [1.102, 7.46, 10.263], [4.431, 0.711, 10.404], [3.978, 8.036, 10.404], [4.342, 6.282, 10.792], [3.888, 13.606, 10.793], [2.605, 2.718, 10.837], [2.147, 10.053, 10.836], [4.527, 2.672, 10.827], [4.068, 10.0, 10.823], [6.573, 2.057, 11.214], [6.119, 9.38, 11.205], [0.673, 5.067, 11.585], [0.225, 12.399, 11.588], [4.939, 4.402, 11.665], [4.498, 11.727, 11.656], [5.711, 6.906, 12.381], [5.254, 14.23, 12.4], [3.123, 6.112, 12.493], [2.666, 13.392, 12.486], [4.362, 1.749, 12.704], [3.9, 9.09, 12.682], [6.553, 1.372, 13.229], [6.102, 8.696, 13.205], [1.58, 1.212, 13.657], [1.122, 8.527, 13.624], [6.388, 5.071, 13.195], [5.936, 12.39, 13.194], [6.558, 3.249, 13.533], [6.134, 10.568, 13.511], [3.032, 3.461, 14.488], [2.554, 10.743, 14.596], [3.4, 1.63, 14.268], [2.947, 8.938, 14.245], [1.01, 5.469, 14.309], [0.547, 12.784, 14.334], [3.006, 5.485, 14.182], [2.546, 12.785, 14.182], [4.913, 5.36, 14.448], [4.451, 12.614, 14.445], [5.49, 1.226, 14.802], [5.011, 8.575, 14.771], [2.447, 14.46, 15.077], [2.868, 7.163, 15.116], [8.252, 16.436, 17.3], [5.472, 15.219, 17.086], [9.517, 13.968, 17.343], [6.976, 18.852, 17.204], [10.993, 17.645, 17.188], [8.424, 22.534, 17.335], [5.672, 21.275, 17.212], [9.747, 20.079, 17.34], [7.184, 24.983, 17.205], [4.439, 23.753, 17.099], [5.853, 27.405, 17.126], [9.943, 26.193, 17.194], [10.31, 15.823, 19.273], [7.442, 14.562, 19.243], [4.761, 13.386, 19.215], [8.986, 18.248, 19.292], [6.184, 17.013, 19.235], [10.525, 21.957, 19.263], [7.676, 20.679, 19.285], [4.943, 19.468, 19.26], [9.221, 24.379, 19.244], [6.405, 23.147, 19.237], [7.878, 26.792, 19.269], [5.119, 25.576, 19.205], [8.248, 16.422, 21.346], [5.476, 15.202, 21.346], [9.539, 13.981, 21.346], [6.958, 18.864, 21.346], [11.021, 17.643, 21.346], [8.441, 22.527, 21.346], [5.668, 21.306, 21.346], [9.731, 20.085, 21.346], [7.151, 24.969, 21.346], [4.378, 23.748, 21.346], [5.861, 27.41, 21.346], [9.923, 26.19, 21.346], [10.28, 15.812, 23.384], [7.507, 14.591, 23.384], [4.735, 13.37, 23.384], [8.99, 18.254, 23.384], [6.217, 17.033, 23.384], [10.472, 21.916, 23.384], [7.7, 20.696, 23.384], [4.927, 19.475, 23.384], [9.182, 24.358, 23.384], [6.41, 23.137, 23.384], [7.892, 26.8, 23.384], [5.12, 25.579, 23.384]]}, "structure_relaxed_by_DFT": {"cell_angstrom": [[6.835, 0.0, 0.0], [-0.906, 14.651, 0.0], [0.0, 0.0, 28.884]], "elements": ["O", "O", "O", "O", "O", "O", "Ta", "Ta", "O", "O", "Ta", "Ta", "O", "O", "O", "O", "Ta", "Ta", "O", "O", "Ta", "Ta", "O", "O", "O", "O", "O", "O", "O", "O", "O", "O", "O", "O", "Ta", "Ta", "O", "O", "Ta", "Ta", "O", "O", "O", "O", "Ta", "Ta", "O", "O", "Ta", "Ta", "O", "O", "O", "O", "O", "O", "O", "O", "O", "O", "O", "O", "Ta", "Ta", "O", "O", "Ta", "Ta", "O", "O", "O", "O", "Ta", "Ta", "O", "O", "Ta", "Ta", "O", "O", "O", "O", "O", "O", "Ag", "Ag", "Ag", "Ag", "Ag", "Ag", "Ag", "Ag", "Ag", "Ag", "Ag", "Ag", "Ag", "Ag", "Ag", "Ag", "Ag", "Ag", "Ag", "Ag", "Ag", "Ag", "Ag", "Ag", "Ag", "Ag", "Ag", "Ag", "Ag", "Ag", "Ag", "Ag", "Ag", "Ag", "Ag", "Ag", "Ag", "Ag", "Ag", "Ag", "Ag", "Ag", "Ag", "Ag", "Ag", "Ag", "Ag", "Ag"], "positions_angstrom": [[2.643, 1.044, 5.5], [2.19, 8.37, 5.5], [-0.392, 14.304, 5.936], [0.061, 6.979, 5.936], [0.587, 2.85, 6.247], [0.134, 10.175, 6.247], [2.49, 2.67, 6.421], [2.038, 9.995, 6.421], [4.475, 2.781, 6.409], [4.022, 10.106, 6.409], [2.071, 6.576, 6.381], [1.618, 13.901, 6.381], [2.413, 4.797, 5.952], [1.961, 12.122, 5.952], [5.806, 4.953, 7.202], [5.353, 12.278, 7.202], [5.96, 3.128, 7.468], [5.508, 10.454, 7.468], [3.934, 6.97, 7.013], [3.481, 14.296, 7.013], [5.79, 6.835, 7.433], [5.337, 14.161, 7.433], [1.188, 6.394, 7.989], [0.735, 13.72, 7.989], [2.382, 2.05, 8.139], [1.929, 9.376, 8.139], [6.637, 1.28, 8.318], [6.184, 8.605, 8.318], [0.588, 3.772, 9.036], [0.135, 11.097, 9.036], [4.845, 3.111, 9.109], [4.392, 10.436, 9.109], [5.779, 6.126, 9.492], [5.326, 13.452, 9.492], [1.007, 5.528, 9.813], [0.554, 12.854, 9.813], [2.915, 5.445, 9.83], [2.462, 12.77, 9.83], [1.219, 1.891, 9.84], [0.767, 9.217, 9.84], [1.555, 0.135, 10.263], [1.102, 7.46, 10.263], [4.431, 0.711, 10.404], [3.978, 8.036, 10.404], [4.334, 6.284, 10.815], [3.884, 13.609, 10.817], [2.61, 2.707, 10.836], [2.148, 10.048, 10.832], [4.536, 2.664, 10.849], [4.071, 9.991, 10.841], [6.58, 2.08, 11.148], [6.126, 9.396, 11.158], [0.661, 5.071, 11.564], [0.221, 12.397, 11.567], [4.938, 4.407, 11.639], [4.503, 11.725, 11.629], [5.706, 6.905, 12.335], [5.251, 14.22, 12.347], [3.101, 6.147, 12.435], [2.655, 13.402, 12.438], [4.469, 1.827, 12.748], [3.974, 9.16, 12.72], [6.544, 1.359, 13.237], [6.109, 8.686, 13.205], [1.591, 1.201, 13.625], [1.151, 8.542, 13.596], [6.363, 5.061, 13.202], [5.923, 12.386, 13.195], [6.624, 3.255, 13.523], [6.171, 10.573, 13.497], [2.887, 3.516, 14.291], [2.478, 10.797, 14.486], [3.339, 1.663, 14.278], [2.926, 8.959, 14.273], [0.947, 5.577, 14.291], [0.512, 12.858, 14.308], [2.952, 5.48, 14.125], [2.519, 12.793, 14.146], [4.869, 5.332, 14.399], [4.432, 12.612, 14.403], [5.612, 1.136, 14.805], [5.093, 8.498, 14.747], [2.464, 14.477, 15.002], [2.884, 7.166, 15.044], [8.324, 16.481, 17.097], [5.556, 15.232, 16.99], [9.55, 13.976, 17.225], [6.985, 18.878, 17.059], [10.96, 17.618, 17.007], [8.469, 22.582, 17.195], [5.685, 21.306, 17.088], [9.749, 20.078, 17.171], [7.233, 24.998, 17.034], [4.446, 23.787, 17.019], [5.881, 27.396, 17.032], [9.963, 26.209, 17.044], [10.334, 15.835, 19.127], [7.481, 14.606, 19.078], [4.784, 13.393, 19.064], [9.002, 18.264, 19.136], [6.215, 17.036, 19.056], [10.538, 21.94, 19.108], [7.699, 20.7, 19.107], [4.95, 19.457, 19.069], [9.254, 24.393, 19.097], [6.426, 23.166, 19.078], [7.894, 26.802, 19.112], [5.15, 25.591, 19.062], [8.269, 16.435, 21.134], [5.497, 15.214, 21.134], [9.559, 13.993, 21.134], [6.979, 18.876, 21.134], [11.041, 17.656, 21.134], [8.461, 22.539, 21.134], [5.689, 21.318, 21.134], [9.751, 20.097, 21.134], [7.171, 24.981, 21.134], [4.399, 23.76, 21.134], [5.881, 27.423, 21.134], [9.943, 26.202, 21.134], [10.3, 15.824, 23.171], [7.528, 14.603, 23.171], [4.756, 13.382, 23.171], [9.01, 18.266, 23.171], [6.238, 17.045, 23.171], [10.492, 21.929, 23.171], [7.72, 20.708, 23.171], [4.948, 19.487, 23.171], [9.202, 24.37, 23.171], [6.43, 23.15, 23.171], [7.912, 26.812, 23.171], [5.14, 25.591, 23.171]]}, "run_times": ["search of a film's placings with PET-MAD (132 atoms): 80 s on 16 vCPUs (Intel Xeon).", "r²SCAN+rVV10 relaxation of a slab, 5 runs (48 to 132 atoms): 56 to 585 s each on 16 vCPUs (AMD EPYC, Intel Xeon).", "r²SCAN+rVV10 levels of a slab (132 atoms): 142 s on 16 vCPUs (Intel Xeon)."]}